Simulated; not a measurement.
{"material": "amorphous Ti₀.₇Ga₀.₃O₁.₈₅ on 4H-SiC", "family": "amorphous insulators on GaN and silicon carbide", "design": {"channel": "4H-SiC", "host": "Ti", "guest": "Ga", "share": 0.3, "nitrogen": 0}, "what": "one cell of amorphous Ti₀.₇Ga₀.₃O₁.₈₅", "formula": "Ga12Ti28O74", "method": "Quenched from the melt with the learned potential PET-MAD, which also gave the vibrations, and relaxed with its cell in r²SCAN (our DFT code). The gap with vibrations is from one snapshot, so its difference from the gap at rest is noisy. A gap is at Γ. It passes over one filled level for every 20 anions, and up to as many empty ones that are spread over fewer than ten atoms. The number of empty levels that are passed over is 3 in r²SCAN, 3 in HSE06, and in dielectric-dependent PBE0 3 at rest and 4 in the snapshot. So those four gaps may not all end on the same level. With 3 empty levels passed over in each, and the same filled ones, the gaps would be 3.46, 4.68, 5.27 and 5.17 eV. Our DFT code is version 0.2.0, and VASP is version 6.6.1, in our patched build r10. PET-MAD gives forces in two ways, as the gradient of its energy and by a quicker direct prediction, which needn't agree with it. This cell was quenched with the gradient, and the glasses in the method's own check against measurements with the direct forces. The optical permittivity is from r²SCAN in VASP.", "check_against_measurements": {"summary": "Barriers for holes were compared with 18 photoemission values from three groups, mostly of simple oxides on GaN. A change of insulator within one group's values was 0.63 eV off, against 1.03 eV for predicting no change, but among the metal oxides alone it was hardly better than predicting no change. Barriers for electrons failed the same check (1.6 eV off, no better than no change), and oxynitrides, the interface's own dipole and the other properties are unchecked.", "properties": {"barrier for holes": {"bar": "missed, with an error in a change of 0.63 eV, where 0.5 was allowed and predicting no change gives 1.03", "least_change_taken_as_resolved": "0.65 eV"}}, "failed": {"barrier for electrons": "an error in a change of 1.63 eV, against a bar of 0.50 and 1.60 for predicting no change"}}, "known_limit": "Against 12 measured cases on GaN and SiC, ten of this method's conduction edges were within about 0.8 eV, as often high as low. MgO's was about 3 eV too low, and that of an oxide of Al and Ti 1.5 eV too high. So a change in the barrier for electrons between insulators was no better than predicting none.", "caveats": ["By our own rule, a cell is partly crystallised if its cations' strongest Bragg peak is over half a perfect crystal's. Glassy ones have 0.15 to 0.4 of it, and some lie between.", "The hybrid's gaps of these glasses can miss those of real films by about 2 eV either way. Silica's is 9.9 eV against a measured 8.9 (Afanas'ev and Stesmans, 2000), and MgO's barriers on GaN are 2.3 eV for holes and 0.1 for electrons, against a measured 1.2 and 2.8 (Supardan and colleagues, 2019)."], "quench_ps": 15.0, "partly_crystallised": false, "density_g_cm3": 3.625, "optical_permittivity_zz": 4.314, "gap_ev": {"r2scan": 3.458, "hse06": 4.678, "dielectric_dependent_pbe0": 5.268, "dielectric_dependent_pbe0_with_vibrations": 5.208}, "cations": {"Ga": {"anions_around": 4.167, "median_bond_angstrom": 1.849}, "Ti": {"anions_around": 4.964, "median_bond_angstrom": 1.905}}, "largest_force_left_ev_angstrom": 0.043, "structure_from_learned_potential": {"lattice_angstrom": [[11.581, 0.0, 0.0], [0.0, 11.581, 0.0], [0.0, 0.0, 11.581]], "sites_fractional": [["O", 0.4655, 0.8989, 0.5383], ["O", 0.7484, 0.258, 0.0303], ["O", 0.6523, 0.0814, 0.1914], ["Ti", 0.8175, 0.9659, 0.4983], ["Ga", 0.1708, 0.7448, 0.0891], ["O", 0.3253, 0.2698, 0.7493], ["O", 0.5103, 0.7882, 0.2517], ["Ti", 0.1596, 0.0103, 0.0862], ["Ti", 0.4125, 0.622, 0.1119], ["O", 0.2878, 0.8354, 0.3836], ["Ga", 0.4245, 0.8547, 0.6827], ["O", 0.9721, 0.5452, 0.5745], ["O", 0.0583, 0.1059, 0.0308], ["Ga", 0.0716, 0.2479, 0.9673], ["Ti", 0.0143, 0.0941, 0.3101], ["Ga", 0.4063, 0.3009, 0.3947], ["Ti", 0.0479, 0.0843, 0.5716], ["O", 0.3499, 0.0789, 0.8896], ["Ti", 0.5714, 0.5592, 0.3577], ["O", 0.4891, 0.4311, 0.4328], ["O", 0.2967, 0.9208, 0.7432], ["O", 0.423, 0.6929, 0.6762], ["Ti", 0.5938, 0.5354, 0.8982], ["Ti", 0.1604, 0.4842, 0.0156], ["O", 0.7731, 0.1711, 0.7612], ["O", 0.3083, 0.5166, 0.0623], ["O", 0.44, 0.5, 0.8233], ["Ga", 0.5265, 0.0554, 0.5009], ["O", 0.0687, 0.7638, 0.4753], ["Ti", 0.7754, 0.1207, 0.1174], ["O", 0.1676, 0.8772, 0.9903], ["O", 0.8215, 0.8444, 0.3923], ["O", 0.789, 0.3537, 0.5882], ["O", 0.3255, 0.3077, 0.2501], ["O", 0.1154, 0.3902, 0.6256], ["Ti", 0.8368, 0.4022, 0.9989], ["Ti", 0.5674, 0.6532, 0.6085], ["O", 0.9357, 0.8522, 0.9091], ["O", 0.0932, 0.9681, 0.2263], ["O", 0.0993, 0.6238, 0.0214], ["O", 0.5241, 0.8805, 0.8148], ["O", 0.9954, 0.2275, 0.5573], ["O", 0.7108, 0.6219, 0.2915], ["Ti", 0.1385, 0.8558, 0.3683], ["O", 0.9043, 0.7658, 0.1361], ["O", 0.4419, 0.0875, 0.6445], ["O", 0.9333, 0.9778, 0.6279], ["O", 0.6829, 0.027, 0.5237], ["O", 0.9013, 0.1196, 0.2045], ["O", 0.1056, 0.0081, 0.4347], ["Ti", 0.0366, 0.6808, 0.6088], ["Ti", 0.9456, 0.3821, 0.548], ["O", 0.4752, 0.2655, 0.0582], ["O", 0.9218, 0.6176, 0.3093], ["Ti", 0.8098, 0.7508, 0.2657], ["O", 0.6414, 0.5277, 0.5432], ["O", 0.2143, 0.3044, 0.0259], ["O", 0.6049, 0.3605, 0.8572], ["O", 0.9003, 0.0734, 0.4227], ["Ga", 0.7385, 0.0508, 0.8511], ["Ti", 0.2181, 0.4752, 0.5481], ["O", 0.1204, 0.7407, 0.2439], ["Ga", 0.4759, 0.9954, 0.9257], ["O", 0.1593, 0.5148, 0.4003], ["O", 0.2877, 0.0894, 0.1266], ["O", 0.4972, 0.9396, 0.0679], ["O", 0.1882, 0.6143, 0.6413], ["O", 0.0836, 0.8099, 0.7317], ["O", 0.475, 0.5504, 0.2422], ["O", 0.2791, 0.7012, 0.8605], ["O", 0.5098, 0.6812, 0.4507], ["O", 0.7301, 0.5121, 0.9819], ["Ti", 0.309, 0.5871, 0.7661], ["Ti", 0.8267, 0.8432, 0.0236], ["Ti", 0.178, 0.3611, 0.3103], ["Ti", 0.5734, 0.9294, 0.1987], ["O", 0.7182, 0.8552, 0.1727], ["O", 0.5774, 0.3241, 0.6506], ["Ga", 0.0752, 0.5934, 0.2864], ["Ti", 0.6276, 0.3712, 0.5036], ["O", 0.6311, 0.6272, 0.7747], ["Ga", 0.4461, 0.3709, 0.7264], ["O", 0.0831, 0.229, 0.8164], ["Ga", 0.1778, 0.3375, 0.7641], ["O", 0.8373, 0.3821, 0.834], ["O", 0.0044, 0.3899, 0.9984], ["O", 0.9306, 0.3976, 0.3972], ["Ga", 0.5971, 0.248, 0.9671], ["Ti", 0.319, 0.0995, 0.7318], ["O", 0.3234, 0.7451, 0.1191], ["Ti", 0.3323, 0.2382, 0.1026], ["O", 0.7979, 0.0125, 0.9988], ["O", 0.3529, 0.4681, 0.6277], ["O", 0.5228, 0.2109, 0.4456], ["O", 0.5233, 0.6249, 0.0002], ["O", 0.8914, 0.7347, 0.6753], ["O", 0.2613, 0.334, 0.4532], ["O", 0.691, 0.4127, 0.3575], ["Ti", 0.6593, 0.7952, 0.7942], ["O", 0.7174, 0.7707, 0.9392], ["O", 0.763, 0.9184, 0.7698], ["O", 0.5047, 0.9781, 0.3475], ["Ti", 0.8268, 0.4821, 0.3], ["Ti", 0.735, 0.3163, 0.7411], ["Ga", 0.2005, 0.8352, 0.8344], ["O", 0.1244, 0.4648, 0.1965], ["O", 0.2018, 0.4746, 0.8469], ["O", 0.5962, 0.1012, 0.9036], ["Ti", 0.4464, 0.8289, 0.389], ["O", 0.0937, 0.2296, 0.3014], ["O", 0.6482, 0.7798, 0.6276], ["O", 0.178, 0.0931, 0.6506], ["O", 0.8481, 0.4283, 0.1625], ["Ti", 0.9308, 0.8598, 0.7506]]}, "structure_after_r2scan": {"lattice_angstrom": [[11.603, 0.062, -0.028], [0.062, 11.503, -0.047], [-0.028, -0.047, 11.537]], "sites_fractional": [["O", 0.4657, 0.8986, 0.5414], ["O", 0.7471, 0.2599, 0.0278], ["O", 0.6531, 0.0858, 0.1961], ["Ti", 0.8182, 0.9661, 0.503], ["Ga", 0.1707, 0.7435, 0.0899], ["O", 0.326, 0.2714, 0.7528], ["O", 0.5132, 0.7927, 0.2542], ["Ti", 0.1503, 0.0101, 0.0904], ["Ti", 0.4097, 0.6167, 0.1097], ["O", 0.2857, 0.8414, 0.3819], ["Ga", 0.4258, 0.8519, 0.6852], ["O", 0.9718, 0.5442, 0.575], ["O", 0.0518, 0.1055, 0.0271], ["Ga", 0.0667, 0.2473, 0.963], ["Ti", 0.0088, 0.0986, 0.316], ["Ga", 0.4077, 0.2984, 0.3854], ["Ti", 0.0528, 0.0835, 0.5781], ["O", 0.3563, 0.0876, 0.8951], ["Ti", 0.5732, 0.5583, 0.3578], ["O", 0.4885, 0.4288, 0.4264], ["O", 0.3023, 0.9237, 0.7507], ["O", 0.4217, 0.6907, 0.6759], ["Ti", 0.5891, 0.5374, 0.8986], ["Ti", 0.1574, 0.4826, 0.011], ["O", 0.7775, 0.1735, 0.7654], ["O", 0.3066, 0.5117, 0.059], ["O", 0.4377, 0.5001, 0.8251], ["Ga", 0.5277, 0.0551, 0.5044], ["O", 0.0694, 0.7639, 0.4769], ["Ti", 0.7741, 0.1239, 0.1193], ["O", 0.1689, 0.8778, 0.9938], ["O", 0.8234, 0.8427, 0.3973], ["O", 0.7887, 0.3496, 0.583], ["O", 0.3247, 0.3032, 0.2424], ["O", 0.1181, 0.3879, 0.6214], ["Ti", 0.8329, 0.4045, 0.9979], ["Ti", 0.5662, 0.6504, 0.6059], ["O", 0.9389, 0.8551, 0.9137], ["O", 0.0835, 0.9701, 0.2308], ["O", 0.0988, 0.6249, 0.0183], ["O", 0.5275, 0.8778, 0.816], ["O", 0.9986, 0.2248, 0.5504], ["O", 0.712, 0.6225, 0.2935], ["Ti", 0.1354, 0.8572, 0.3694], ["O", 0.9041, 0.7615, 0.1373], ["O", 0.4465, 0.0924, 0.646], ["O", 0.9364, 0.9792, 0.631], ["O", 0.6828, 0.0262, 0.5306], ["O", 0.9008, 0.1291, 0.2059], ["O", 0.102, 0.0096, 0.4394], ["Ti", 0.0376, 0.68, 0.6098], ["Ti", 0.9458, 0.3812, 0.5473], ["O", 0.4749, 0.2624, 0.0575], ["O", 0.9226, 0.6175, 0.3128], ["Ti", 0.8103, 0.7504, 0.2686], ["O", 0.6372, 0.5251, 0.5383], ["O", 0.2102, 0.3015, 0.021], ["O", 0.6004, 0.3596, 0.8541], ["O", 0.8909, 0.0739, 0.422], ["Ga", 0.7423, 0.0513, 0.8524], ["Ti", 0.2214, 0.4715, 0.5449], ["O", 0.1186, 0.7415, 0.2443], ["Ga", 0.4792, 0.9949, 0.9264], ["O", 0.1628, 0.5144, 0.3968], ["O", 0.28, 0.0864, 0.127], ["O", 0.4986, 0.9426, 0.0708], ["O", 0.1884, 0.6125, 0.6405], ["O", 0.0878, 0.8132, 0.7327], ["O", 0.4795, 0.5495, 0.2378], ["O", 0.2799, 0.7011, 0.8623], ["O", 0.5077, 0.6819, 0.4493], ["O", 0.7213, 0.5112, 0.9885], ["Ti", 0.307, 0.5865, 0.765], ["Ti", 0.8274, 0.8415, 0.026], ["Ti", 0.1794, 0.3601, 0.3048], ["Ti", 0.5754, 0.9328, 0.2019], ["O", 0.7206, 0.8574, 0.1754], ["O", 0.5791, 0.3254, 0.6475], ["Ga", 0.0751, 0.5934, 0.2857], ["Ti", 0.6248, 0.3611, 0.4961], ["O", 0.6305, 0.6245, 0.7742], ["Ga", 0.449, 0.369, 0.729], ["O", 0.0781, 0.2289, 0.8107], ["Ga", 0.1765, 0.3355, 0.762], ["O", 0.8312, 0.3924, 0.8304], ["O", 0.0014, 0.3921, 0.9933], ["O", 0.9319, 0.3965, 0.3959], ["Ga", 0.5958, 0.248, 0.9648], ["Ti", 0.3249, 0.102, 0.735], ["O", 0.3217, 0.7414, 0.1264], ["Ti", 0.3304, 0.2316, 0.093], ["O", 0.797, 0.0122, 0.0023], ["O", 0.3548, 0.4659, 0.6277], ["O", 0.528, 0.2129, 0.4439], ["O", 0.5179, 0.6323, 0.9971], ["O", 0.8953, 0.7347, 0.679], ["O", 0.2651, 0.3323, 0.4485], ["O", 0.6925, 0.4118, 0.3554], ["Ti", 0.6636, 0.7924, 0.7929], ["O", 0.7221, 0.766, 0.9388], ["O", 0.7656, 0.9179, 0.7697], ["O", 0.504, 0.9826, 0.3512], ["Ti", 0.8276, 0.4825, 0.3004], ["Ti", 0.7349, 0.3179, 0.7377], ["Ga", 0.2036, 0.8375, 0.8376], ["O", 0.1217, 0.4643, 0.1933], ["O", 0.1985, 0.4746, 0.8444], ["O", 0.5989, 0.0996, 0.9027], ["Ti", 0.4447, 0.8318, 0.3897], ["O", 0.0952, 0.2298, 0.3001], ["O", 0.6508, 0.7756, 0.6273], ["O", 0.1854, 0.0957, 0.6529], ["O", 0.8495, 0.429, 0.1615], ["Ti", 0.9347, 0.8613, 0.755]]}, "run_times": ["r²SCAN and HSE06 on the channel's crystal in our DFT code (8 atoms): 8 s on 16 vCPUs (Intel Xeon).", "melt and quench of the insulator on the channel with PET-MAD, 10 runs (277 atoms): 732 to 2,500 s each on 16 vCPUs (AMD EPYC, Intel Xeon).", "r²SCAN relaxation of the stack in our DFT code, 10 runs (373 atoms): 135 to 520 s each on 16 vCPUs (AMD EPYC, Intel Xeon).", "melt, quench and vibrations of the glass with PET-MAD, on its energy's gradient, 6 runs (114 atoms): 4,845 to 5,196 s each on 4 vCPUs (AMD EPYC).", "r²SCAN relaxation of the glass in our DFT code, 6 runs (114 atoms): 196 to 610 s each on 16 vCPUs (AMD EPYC).", "levels of the glass in our DFT code, once with HSE06 and twice with dielectric-dependent PBE0, 6 runs (114 atoms): 370 to 831 s each on 16 vCPUs (AMD EPYC, Intel Xeon)."]}